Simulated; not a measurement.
{"material": "Pm-3m Ti₃AlN(111) on Pm-3m YB₆(111)", "family": "joints between two conductors", "design": {"substrate": "YB6", "film": "Ti3AlN", "fit": 1}, "method": "One abrupt interface between two stoichiometric slabs in vacuum, at 0 K, with the film strained to the substrate. Indices are on the axes of each space group's standard setting. Each crystal was relaxed beforehand in r²SCAN+rVV10 in VASP. The learned potential PET-MAD ranked its faces and endings, and with D3 chose the arrangement, and but for magnetic metals and some other magnets set the film's thinning and inner displacements and each slab's far face, which DFT holds as they are. r²SCAN+rVV10 in our DFT code (PAW, 480 eV, dipole correction) relaxed up to 6 Å on each side of the interface, and the same atoms of each slab alone, for up to three pairs of endings. The values are those of the pair with the highest work of separation less the cost of its two cuts, which is the potential's less what the bare slabs gain in DFT.", "check_against_measurements": {"summary": "The works were compared with published values for 30 pairs. The 6 pairs of solid elements, whose values rest on estimated surface energies, were 0.27 J/m² off (root mean square), but the 24 of a metal on a carbide, nitride or boride, mostly measured as liquid drops and then raised by 28% (the median by which the solid metals' calculated surface energies exceed their liquids' measured surface tensions), were 1.3 J/m² too high on average, and their differences hardly beat predicting none (1.15 against 1.26 J/m²). The work functions of 41 faces, nearly all of elements, were 0.31 eV off, and 0.11 eV too low on average. Works between other compounds, and the distance, are unchecked. About a fifth of the library was added after this comparison: most of its magnets, ordered alloys and semimetals, every crystal of over 24 atoms, and those with Pr, Nd or a noble gas.", "properties": {"work of separation": {"bar": "missed, with an error in a change of 1.18 J/m², against a bar of 0.45 and 1.44 for predicting no change", "least_change_taken_as_resolved": "1.45 J/m²"}, "contact potential": {"bar": "missed, with an error in a change of 0.41 eV, against a bar of 0.30 and 0.82 for predicting no change", "least_change_taken_as_resolved": "0.45 eV"}}}, "warnings": ["Nothing tests how far the two crystals would react in time, or whether this interface could be grown. Other faces, endings or oxygen contents can give very different values."], "substrate": {"formula": "YB6", "space_group": "Pm-3m", "lattice_lengths_A": [4.086, 4.086, 4.086], "face": "(111)", "cells_in_the_ending": 1, "outer_planes_before_relaxing": "B₃, Y at 0.5 Å, B₃ at 0.9 Å, B₃ at 2.4 Å", "on_the_relaxed_bare_face": "each element's outermost atom lies at a depth of 0.0 Å for B and 0.6 Å for Y", "bare_work_function_eV": 4.23}, "film": {"formula": "Ti3AlN", "space_group": "Pm-3m", "lattice_lengths_A": [4.11, 4.11, 4.11], "face": "(111)", "cells_in_the_ending": 1, "outer_planes_before_relaxing": "Ti₃Al, N at 1.2 Å, Ti₃Al at 2.4 Å", "on_the_relaxed_bare_face": "each element's outermost atom lies at a depth of 0.0 Å for Al, 0.2 Å for Ti and 1.4 Å for N", "note": "The lattice lengths are the unstrained crystal's, and the bare levels the strained film's.", "bare_work_function_eV": 4.62}, "fit": "1 cell of Ti₃AlN(111) on 1 of YB₆(111), with [1-10] along [10-1], in 28.9 Å² and 60 atoms; the film is strained by −0.6% and −0.6% in the plane and +0.7% along its normal", "values": {"work_of_separation_J_per_m2": 4.44, "shortest_distance_across_A": 2.34, "contact_potential_eV": 0.39}, "standard_errors": {}, "definitions": {"work_of_separation_J_per_m2": "The energy to part the interface into two relaxed slabs, with the film still strained.", "shortest_distance_across_A": "The shortest distance between an atom of the substrate and one of the film.", "contact_potential_eV": "The film's work function less the substrate's, on the bare faces that join."}, "search": ["the learned potential PET-MAD, with D3's dispersion, relaxed 32 placings of 2 pairs of endings, and has a work of separation of 4.36 J/m² for this one", "YB₆ ends, before relaxing and in one cell of its face, in B₃, Y at 0.5 Å, B₃ at 0.9 Å, B₃ at 2.4 Å", "Ti₃AlN ends, before relaxing and in one cell of its face, in Ti₃Al, N at 1.2 Å, Ti₃Al at 2.4 Å"], "other_endings": ["in the same DFT with Ti₃AlN ending in N, Ti₃Al at 1.2 Å, N at 2.4 Å, which ranks 1.48 J/m² behind: contact potential +0.77 eV and work of separation 2.97 J/m², with a bare work function of 5.00 eV for Ti₃AlN and N–B nearest across (its joined cell's furthest atom, of Ti, moved 1.02 Å)"], "bonding": "shortest distance across 2.34 Å (Al–B, the film's atom first); contacts within 1.17 times their covalent radii and 0.7 Å of both atoms' shortest: Al–B 6.9 per nm² at 2.34 Å, Ti–B 34.6 per nm² at 2.38–2.57 Å, Al–Y 3.5 per nm² at 2.98 Å", "structure": {"cell_A": [[5.778, 0.0, 0.0], [-2.889, 5.004, 0.0], [0.0, 0.0, 35.84]], "symbols": "B B B Y B B B B B B Y B B B B B B Y B B B B B B Y B B B B B B Y B B B N Ti Ti Ti Al N Ti Ti Ti Al N Ti Ti Ti Al N Ti Ti Ti Al N Ti Ti Ti Al", "substrate_atoms": 35, "positions_from_the_learned_potential_A": [[4.98, 0.46, 6.64], [2.89, 4.08, 6.64], [0.8, 0.46, 6.64], [-0.01, 3.34, 7.23], [3.75, 1.17, 7.37], [2.89, 2.65, 7.37], [2.04, 1.18, 7.37], [2.03, 2.16, 8.82], [2.89, 0.67, 8.82], [3.75, 2.16, 8.82], [0.0, 0.0, 9.32], [0.88, 2.83, 9.76], [-0.0, 4.35, 9.76], [-0.88, 2.83, 9.76], [-0.87, 3.84, 11.17], [0.0, 2.33, 11.17], [0.87, 3.84, 11.17], [2.89, 1.67, 11.62], [-2.02, 4.5, 12.08], [-0.0, 1.0, 12.09], [2.02, 4.5, 12.1], [4.92, 0.51, 13.5], [2.9, 4.0, 13.5], [0.88, 0.51, 13.48], [0.04, 3.35, 14.35], [3.77, 1.17, 14.46], [2.9, 2.68, 14.46], [2.03, 1.17, 14.43], [1.97, 2.19, 15.87], [2.88, 0.61, 15.87], [3.77, 2.18, 15.89], [0.1, 0.05, 16.13], [0.83, 2.75, 16.97], [-0.1, 4.35, 16.98], [-0.94, 2.8, 17.03], [1.8, 4.37, 29.2], [0.36, 0.2, 28.31], [3.23, 0.2, 28.31], [1.8, 2.69, 28.32], [-1.09, 2.7, 28.19], [1.8, 1.03, 27.08], [3.24, 1.87, 25.86], [0.35, 1.87, 25.86], [-1.09, 4.37, 25.86], [1.8, 4.37, 25.84], [-1.09, 2.7, 24.67], [0.35, 3.53, 23.47], [3.22, 3.53, 23.49], [4.67, 1.02, 23.49], [1.81, 1.04, 23.48], [1.77, 4.36, 22.24], [0.42, 0.25, 21.24], [3.29, 0.26, 20.97], [1.87, 2.73, 20.97], [-1.08, 2.71, 21.22], [1.76, 1.02, 19.79], [2.81, 1.62, 18.05], [0.01, 1.66, 18.92], [-1.45, 4.19, 18.93], [1.55, 4.24, 18.65]], "relaxed_positions_A": [[4.98, 0.46, 6.64], [2.89, 4.08, 6.64], [0.8, 0.46, 6.64], [-0.01, 3.34, 7.23], [3.75, 1.17, 7.37], [2.89, 2.65, 7.37], [2.04, 1.18, 7.37], [2.03, 2.16, 8.82], [2.89, 0.67, 8.82], [3.75, 2.16, 8.82], [0.0, 0.0, 9.32], [0.88, 2.83, 9.76], [-0.0, 4.35, 9.76], [-0.88, 2.83, 9.76], [-0.87, 3.84, 11.17], [0.0, 2.33, 11.17], [0.87, 3.84, 11.17], [2.89, 1.67, 11.62], [-2.02, 4.5, 12.11], [-0.01, 1.0, 12.11], [2.02, 4.5, 12.11], [4.9, 0.5, 13.54], [2.89, 3.99, 13.54], [0.87, 0.5, 13.53], [-0.01, 3.32, 14.42], [3.76, 1.16, 14.52], [2.88, 2.68, 14.52], [2.01, 1.16, 14.5], [1.96, 2.18, 15.93], [2.87, 0.6, 15.93], [3.76, 2.17, 15.95], [0.06, 0.04, 16.17], [0.82, 2.76, 17.03], [-0.09, 4.33, 17.03], [-0.95, 2.79, 17.08], [1.85, 4.39, 29.25], [0.42, 0.22, 28.36], [3.29, 0.22, 28.36], [1.85, 2.71, 28.37], [-1.04, 2.72, 28.24], [1.85, 1.05, 27.13], [3.3, 1.89, 25.91], [0.41, 1.89, 25.91], [-1.03, 4.39, 25.91], [1.85, 4.39, 25.89], [-1.04, 2.72, 24.72], [0.38, 3.55, 23.47], [3.25, 3.55, 23.55], [4.7, 1.03, 23.55], [1.87, 1.07, 23.52], [1.83, 4.38, 22.27], [0.48, 0.28, 21.31], [3.36, 0.3, 20.98], [1.94, 2.76, 20.98], [-1.04, 2.73, 21.24], [1.77, 1.02, 19.83], [2.85, 1.64, 18.14], [0.01, 1.64, 18.97], [-1.46, 4.19, 18.97], [1.56, 4.23, 18.68]], "largest_force_eV_per_A": 0.062}, "run_times": ["structure search with the learned potential PET-MAD and D3 (60 atoms): 270 s on 16 vCPUs (AMD EPYC).", "r²SCAN+rVV10 relaxation of a slab in our DFT code, 5 runs (25 to 60 atoms): 28 to 74 s each on 16 vCPUs (AMD EPYC).", "r²SCAN+rVV10 single point of a slab in our DFT code, 5 runs (25 to 60 atoms): 16 to 45 s each on 16 vCPUs (AMD EPYC, Intel Xeon)."]}